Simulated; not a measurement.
{"formula": "Ag6NiF12", "space_group": "R-3", "property": "electric field gradients and quadrupole couplings", "method": {"name": "r²SCAN+U (U = 2.4 eV on Ni)", "program": "our DFT code", "known_error": "In our tests on 74 crystals, none a known magnet or with a U, 83 quadrupole couplings lay typically 10% from the measured ones, but small ones can be far off, and in four salts with nearly degenerate d orbitals Fe's Mössbauer splittings were mostly 1.6 to 3 times too large."}, "notes": ["The gradients are for atoms at rest. Vzz is the tensor's principal value of largest size. A coupling is the size of eQVzz/h, for the isotope's tabulated quadrupole moment Q (Stone, IAEA, INDC(NDS)-0833, 2021). A site's number counts its element's sites in the structure's order.", "The gradient at Ni is less sure than the known error says. In our repeats of gradients over 0.3 × 10²¹ V/m² that passed our other checks, our DFT code's and VASP's sizes differed by over a quarter at 17 of 48 sites of Ni and 12 of 44 of Ir, against 4% of all others.", "The gradients are those of the magnetic state, whose order, uneven filling of the orbitals or slight distortion can give a site a gradient or an asymmetry that the structure's symmetry forbids. Where it makes a site's atoms differ, the largest is given. An NQR line leaves out the hyperfine field of that order, which would split it.", "The remaining notes are on the crystal's structure and ground state.", "r²SCAN+U can choose the wrong magnetic order, or give one to a crystal that really has none."], "caution": "Some of these results are doubtful; see the notes after them.", "values": {"sites": {"Ag": {"Vzz_1e21_V_per_m2": -9.06, "asymmetry": 0.54}, "Ni": {"Vzz_1e21_V_per_m2": -0.38, "asymmetry": 0.0, "Vzz_axis": "along c", "isotope": "61Ni", "quadrupole_coupling_size_MHz": 1.48, "highest_NQR_line_MHz": 0.741}, "F1": {"Vzz_1e21_V_per_m2": 10.6, "asymmetry": 0.25}, "F2": {"Vzz_1e21_V_per_m2": -6.7, "asymmetry": 0.6}}}, "structure": {"cell": {"a": 10.104, "c": 9.097}, "sites": [["Ag", "18f", 0.0541, 0.2556, 0.657], ["Ni", "3a", 0, 0, 0], ["F", "18f", 0.0453, 0.1822, 0.8823], ["F", "18f", 0.0207, 0.2393, 0.4096]], "relaxed_in": "r²SCAN+U (U = 2.4 eV on Ni)", "starting_structure": "a calculated one from the Alexandria database"}, "ground_state": {"method": "r²SCAN+U", "program": "our DFT code", "energy_above_hull_meV_per_atom": 14, "magnetic_order": "ferrimagnetic"}, "notes_on_the_results": {"notes": ["By Löwdin's projections, Ni's d orbitals hold 8.14 electrons, and dxy + dx²−y² − (dxz + dyz)/2 − dz² is −0.04, with z along the axis of Vzz. These counts move charge from anions to cations, so they compare only between sites with like neighbours, and to about 0.03 electron. A positive imbalance makes Vzz more positive, but uneven p orbitals, which aren't counted, often outweigh it.", "At Ag, F1 and F2, a coarser mesh of k-points may change the gradient by up to a quarter, or by 0.04 × 10²¹ V/m² where it is small.", "The remaining notes are on the crystal's structure and ground state.", "The electrons with a U may settle in several states, and this is the lowest that a search found in this cell.", "The crystal comes out as a metal with its U, which suits insulators: a U favours moments, and an order of charges or orbitals that would open a gap can be missed."]}, "run_times": {"this_property": ["Our DFT code, r²SCAN+U single point with electric field gradients, 2 runs (19 atoms, spin-polarised): 44 s (325 k-points) and 1.7 min (800 k-points) on 16 vCPUs (AMD EPYC).", "Our DFT code, r²SCAN+U single point (19 atoms, 325 k-points, spin-polarised): 64 s on 16 vCPUs (AMD EPYC).", "Together these used 56 vCPU-minutes."]}}